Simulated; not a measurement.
{"formula": "Sc2SeS2", "space_group": "Immm", "property": "orbital make-up of the electronic states", "method": {"name": "r²SCAN, with Löwdin's projections of the states", "program": "our DFT code", "known_error": "In our tests on 61 crystals, our DFT code and VASP agreed within 0.05 eV on a centre and 1 point on a share nine times in ten, but another choice of orbitals often changes a share by 10 to 60% of itself, and typically moves a centre by 0.1 eV, or by 0.3 for an early metal's d and 0.7 for a metal's p."}, "notes": ["Our DFT code projects the states on free atoms' orbitals, made orthogonal by Löwdin's method, and our own script averages over energy, so counts and shares are approximate.", "A shell's centre is the mean energy of the middle 80% of its filled states, over all its element's atoms, and its marks are the means around their 10% and 90% points. Its count includes its share of the bonds, so a formally empty shell has one too.", "Energies are from the valence-band top, and states are counted down to −17 eV. A shell may have gaps between its marks, so its centre is a mean and needn't be a level. Weight in a distant band can pull a mark far out, and the centre too.", "The shares of the highest filled and the lowest empty state are means over any states that are degenerate with them. Those within 0.3 eV can differ, since a flatter band nearby can outweigh that state.", "The rest of the states lies in shells that aren't named, such as most elements' outer s, or in no orbital, as between the atoms. Most metals' empty p shells aren't projected on, so their neighbours' counts and shares take in part of that weight.", "The d shell of Sc is wide enough to take in part of the neighbours' states, so its weight in the filled states can be too high.", "These states are calculated without spin–orbit coupling, which would split Se 4p.", "The remaining notes are on the crystal's structure and ground state.", "The gap in r²SCAN is typically 20 to 30% too narrow, by our tests."], "structure": {"cell": {"a": 3.765, "b": 5.112, "c": 11.86}, "sites": [["Sc", "4i", 0, 0, 0.1631], ["Se", "2b", 0, 0.5, 0.5], ["S", "4j", 0.5, 0, 0.3098]], "relaxed_in": "r²SCAN", "starting_structure": "a calculated one, made by putting other elements into a structure from the Materials Project or the Crystallography Open Database and relaxing it with the learned potential PET-OMat"}, "values": {"filled_shells": {"Sc 3d": {"electrons_per_atom": 1.6, "centre_eV": null, "lower_mark_eV": null, "upper_mark_eV": -1.0}, "Se 4p": {"electrons_per_atom": 4.8, "centre_eV": -1.86, "lower_mark_eV": -3.5, "upper_mark_eV": -0.5}, "S 3p": {"electrons_per_atom": 4.8, "centre_eV": -2.39, "lower_mark_eV": -3.9, "upper_mark_eV": -1.0}}, "shares_within_0.3_eV_of_the_valence_band_top_percent": {"Se 4p": 49, "S 3p": 44, "Sc 3d": 6, "the rest": 2}, "shares_within_0.3_eV_of_the_conduction_band_bottom_percent": {"Sc 3d": 83, "S 3p": 9, "Se 4p": 1, "the rest": 6}, "shares_of_the_highest_filled_state_percent": {"S 3p": 60, "Se 4p": 38, "the rest": 1}, "shares_of_the_lowest_empty_state_percent": {"Sc 3d": 79, "S 3p": 11, "the rest": 11}}, "ground_state": {"method": "r²SCAN", "program": "our DFT code", "energy_above_hull_meV_per_atom": 13, "magnetic_order": "none"}, "notes_on_the_results": {"notes": ["Part of Sc 3d lies far down, among the s bands, which pull its lower mark down to −8.9 eV, and can pull its centre too, which comes out at −2.71 eV, so neither is given as a value."]}, "run_times": {"this_property": ["Our DFT code, r²SCAN single point with density of states (5 atoms, 7×7×7 k-mesh, 16×16×16 k-mesh for the density of states): 10 s on 16 vCPUs (AMD EPYC)."]}}